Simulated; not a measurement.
{"formula": "CaLa2Sn2", "space_group": "P4/mbm", "property": "band gap", "method": {"name": "HSE06, without phonons or spin–orbit coupling", "program": "dft", "known_error": "In our tests HSE06 closed several narrow gaps, of up to 0.3 eV, and an optical one of 0.75 eV. A zero can also be false where the real crystal has a lower symmetry."}, "structure": {"cell": {"a": 8.297, "c": 4.761}, "sites": [["Ca", "2a", 0, 0, 0], ["La", "4h", 0.1758, 0.6758, 0.5], ["Sn", "4g", 0.3769, 0.8769, 0]], "relaxed_in": "r²SCAN", "starting_structure": "a calculated one from the Alexandria database"}, "values": {"band_gap_eV": 0.0, "band_gap_with_spin_orbit_eV": null}, "ground_state": {"method": "r²SCAN", "program": "dft", "energy_above_hull_meV_per_atom": 1, "band_gap_eV": 0.0, "band_gap_with_spin_orbit_eV": 0.0, "magnetic_order": "none"}, "notes_on_the_results": {"notes": ["HSE06 with spin–orbit coupling wasn't run, since so plain a metal would have no gap with it either."]}, "run_times": {"this_property": ["HSE06 single point with band energies (10 atoms, 54 k-points, bands at 10 k-points): 26 s on 16 vCPUs (AMD EPYC)."]}}